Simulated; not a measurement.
{"formula": "La2P4O13", "space_group": "C2/c", "property": "relaxed structure and formation energy", "method": {"name": "r²SCAN", "program": "dft", "known_error": "On oxides and halides in our tests, it missed measured formation enthalpies by 0.07 eV per atom and volumes by 1% on average. Its competing phases and elements may have used any of our builds. Put on one zero, their energies agreed within 0.13 meV per atom in nine of ten, but about one magnetic run in fifty ended in another state."}, "notes": ["A learned potential took the relaxation's first steps, and DFT finished it. No distortion of lower symmetry was looked for, except any that an order of spins or orbitals brings, so the crystal may be unstable against one.", "The hull is built from a list of measured and predicted phases of these elements, in the same method. Most of those were relaxed by a learned potential and then loosely by DFT, which in a few left the potential's cell as it was.", "A label such as P1 counts that element's sites, in the structure's order.", "The formation energy is relative to double hcp La, black P (measured enthalpies usually start from red P or else from white P, which lies higher) and O₂ molecules.", "The relaxed crystal is itself among the listed phases, one from the Materials Project.", "The gap in r²SCAN is typically 20 to 30% too narrow, by our tests."], "structure": {"cell": {"a": 12.155, "b": 7.043, "c": 13.385, "beta": 105.49}, "sites": [["La", "8f", 0.1875, 0.0049, 0.0512], ["P", "8f", 0.0073, 0.3444, 0.8617], ["P", "8f", 0.2329, 0.487, 0.6591], ["O", "4e", 0, 0.7449, 0.25], ["O", "8f", 0.0008, 0.1784, 0.5685], ["O", "8f", 0.1003, 0.4778, 0.6573], ["O", "8f", 0.1073, 0.4726, 0.8947], ["O", "8f", 0.2001, 0.0088, 0.2296], ["O", "8f", 0.2421, 0.1804, 0.4034], ["O", "8f", 0.2449, 0.3356, 0.0977]], "relaxed_in": "r²SCAN", "before_relaxation": {"source": "a calculated one from the Alexandria database", "space_group": "C2/c", "cell": {"a": 12.258, "b": 7.107, "c": 13.481, "beta": 105.18}, "sites": [["La", "8f", 0.1898, 0.0057, 0.0531], ["P", "8f", 0.0079, 0.3411, 0.862], ["P", "8f", 0.2313, 0.4857, 0.6582], ["O", "4e", 0, 0.7483, 0.25], ["O", "8f", 0.0006, 0.1753, 0.5684], ["O", "8f", 0.0986, 0.4763, 0.6558], ["O", "8f", 0.108, 0.4687, 0.894], ["O", "8f", 0.203, 0.0102, 0.2303], ["O", "8f", 0.2424, 0.1812, 0.4042], ["O", "8f", 0.2431, 0.337, 0.0967]]}}, "values": {"formation_energy_eV_per_atom": -2.899, "energy_above_hull_meV_per_atom": 10, "cohesive_energy_eV_per_atom": 5.97, "band_gap_eV": 5.47, "gap_is_direct": false, "least_direct_gap_eV": 5.48, "density_g_per_cm3": 3.67, "volume_Å3_per_atom": 14.53, "magnetic_order": "none", "dimensions_of_bonding": 3, "is_polar": false, "nearest_neighbours_Å": {"P–O": 1.48, "La–O": 2.35}, "neighbours": {"La": "8 O at 2.35 to 2.71 Å", "P1 and P2": "4 O at 1.48 to 1.61 Å", "O1 and O3": "2 P at 1.57 to 1.61 Å (134 to 144° apart)", "O2, O6 and O7": "1 P at 1.52 Å and 2 La at 2.46 to 2.71 Å", "O4 and O5": "1 P at 1.48 to 1.50 Å and 1 La at 2.35 to 2.41 Å"}, "lowest_mixture_of_other_formulas": [{"formula": "LaP3O9", "space_group": "C222_1", "share_of_atoms": 0.684, "formation_energy_eV_per_atom": -2.729, "structure_is_from": "the Materials Project"}, {"formula": "LaPO4", "space_group": "P2_1/c", "share_of_atoms": 0.316, "formation_energy_eV_per_atom": -3.298, "structure_is_from": "the Materials Project"}], "energy_above_that_mixture_meV_per_atom": 10}, "notes_on_the_results": {"notes": ["Through its 8 O, La shares edges with 3 La and 1 P, and corners with 6 P. Through its 4 O, P1 shares corners with 3 La and 2 P (P–O–P 134 to 144°). Through its 4 O, P2 shares an edge with 1 La, and corners with 3 La and 1 P (P–O–P 144°).", "Learned potentials relaxed some other structures of this formula and put them higher, and DFT didn't calculate them, so one may still be lower. The nearest are in space groups C222_1 and P2_1/c, and are estimated to lie about 15 and 45 meV per atom higher.", "No moments survive from a start with parallel spins.", "The band gap is indirect, from Γ to the zone-boundary point k = (1, 0, 0). The least direct gap lies at the zone-boundary point k = (1, 0, 0). Here k is in the reciprocal axes of the conventional cell."]}, "run_times": {"relaxation_and_ground_state": ["The learned potential PET-MAD, first guess at the structure, which DFT may not use (38 atoms): 23 s on 4 vCPUs (Intel Xeon).", "r²SCAN single point, 2 runs (38 atoms): 13 s (24 k-points, spin-polarised) and 15 s (72 k-points) on 16 vCPUs (AMD EPYC).", "r²SCAN relaxation (38 atoms, 24 k-points, 6 steps): 20 s on 16 vCPUs (AMD EPYC).", "r²SCAN single point with band energies, 2 runs (38 atoms, 24 k-points): 16 s (bands at 21 k-points) and 23 s (bands at 50 k-points) on 16 vCPUs (AMD EPYC).", "Together these used 25 vCPU-minutes."]}}